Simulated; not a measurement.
{"formula": "Ag2AuNpCl8", "space_group": "P-1", "property": "magnetic ground state among collinear orders", "method": {"name": "r²SCAN+rVV10", "program": "dft", "known_error": "On compounds of Ce, Yb and the actinides in our tests, it told rightly whether a magnet has a net moment or is an antiferromagnet in 29 of 41, and gave moments to 30 of 43 that have no magnetic order."}, "notes": ["The moments are spins alone, and a site's is that within a sphere whose radius is about 0.4 of its atom's shortest bond.", "A label such as Cl1 counts that element's sites, in the structure's order.", "A partly filled 5f shell has several states in r²SCAN, and a calculation can end in one that is up to 0.1 eV per atom above the lowest, with another gap and another ranking of the magnetic orders.", "The moments on neptunium are the spins alone, without the orbital moment, which opposes the spin and is usually as large or larger. The real moments on neptunium, and their order, may be quite different, or they may vanish.", "r²SCAN puts the filled 5f levels of neptunium too high and the empty ones too low, so the real gap may be much wider than r²SCAN's, as it was by 1.5 to 2 eV in our tests of three dioxides.", "The ground state leaves out spin–orbit coupling, which may narrow its gap."], "caution": "Some of these results are doubtful; see the notes after them.", "values": {"magnetic_order": "antiferromagnetic", "kind_of_order_is_decided_in_this_method": true, "net_moment_μB_per_formula_unit": 0.0, "site_moments_μB": {"Au": [0.41, -0.41], "Np": [2.84, -2.84], "Cl1": [0.14, -0.14], "Cl3": [0.08, -0.08]}, "list_of_orders": [{"order": "the ground state's order (spins opposed in all of the Au–Np pairs at 4.16 Å, all of the Au–Au pairs at 6.44 Å and none of the Au–Np pairs at 6.65 Å)", "energy_meV_per_magnetic_atom": -10.3}, {"order": "spins opposed in all of the Au–Np pairs at 4.16 Å, none of the Au–Au pairs at 6.44 Å and none of the Au–Np pairs at 6.65 Å", "energy_meV_per_magnetic_atom": -9.9}, {"order": "Au opposed to Np (spins opposed in all of the Au–Np pairs at 4.16 Å, none of the Au–Au pairs at 6.44 Å and all of the Au–Np pairs at 6.65 Å)", "energy_meV_per_magnetic_atom": -9.1}, {"order": "parallel spins", "energy_meV_per_magnetic_atom": 0}]}, "structure": {"cell": {"a": 6.436, "b": 7.011, "c": 8.583, "alpha": 63.47, "beta": 73.58, "gamma": 62.85}, "sites": [["Ag", "2i", 0.4003, 0.525, 0.8034], ["Au", "1a", 0, 0, 0], ["Np", "1g", 0, 0.5, 0.5], ["Cl", "2i", 0.0616, 0.8945, 0.3105], ["Cl", "2i", -0.0048, 0.5415, 0.7883], ["Cl", "2i", 0.4094, 0.8205, 0.9323], ["Cl", "2i", 0.4467, 0.2666, 0.5027]], "relaxed_in": "r²SCAN+rVV10", "starting_structure": "a calculated one from the Alexandria database"}, "ground_state": {"method": "r²SCAN+rVV10", "program": "dft", "energy_above_hull_meV_per_atom": 46}, "notes_on_the_results": {"notes": ["By their coarse meshes of k-points, the list's energies can be several meV off.", "The crystal's relaxation moved far from the starting structure.", "Spins are opposed in all of the Au–Np pairs at 4.16 Å. The spins form alternating (1 1 −1) layers, 3.6 Å apart.", "This is the lowest state found from 18 collinear starts. The list's distances and energies, per Au or Np atom, are from rougher runs with fewer k-points, on the structure relaxed from parallel spins. With the two compared states relaxed and with the full k-points, this state lies 1.1 meV per Au or Np atom below the state that parallel spins led to. The list leaves out further states, from −9.1 up.", "Its bands and formation energy have no values with spin–orbit coupling, since the run with it ended with other moments than the run without, which may or may not be the coupling's doing.", "The sizes of their spin moments in μB with the coupling, and in brackets without it, are: Au 0.40 (0.41), Np 2.73 (2.84)."]}}